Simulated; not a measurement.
{"formula": "MoNi2Pd", "space_group": "P4/mmm", "property": "optical response and colour of a metal", "method": {"name": "r²SCAN", "program": "dft", "known_error": "In our tests on 21 metals, its reflectance near 633 nm missed the measured one by 4 percentage points in the median, but by 19 to 28 in copper, TiN and AuAl₂, and in an earlier test by 38 in VN."}, "notes": ["The spectrum is that of independent particles, without local fields or spin–orbit coupling. The free electrons' damping isn't calculated, but taken as 0.1 eV. The transitions between bands are smeared by 0.1 eV, and their lifetimes, which would smooth peaks and dips, are left out.", "A reflectance is a flat surface's at normal incidence, and the colour is that of its mirror reflection in daylight. They and ε are means over polarisations. The film is free-standing and has that mean ε, and the sunlight is AM1.5G. The sphere is far smaller than the wavelength, and a value for a range is a mean over photon energy.", "The lowest plasmon is taken as the first energy at which ε₁ rises through zero with an ε₂ under 2, or under 5 if that zero is sharp. The strongest peak of energy loss can lie far higher. Over 8 eV ε₁ often grazes zero, so the plasmon can be many eV wide, and another zero could have counted. Its energy hasn't been tested against measurement."], "values": {"unscreened_plasma_energy_of_free_electrons_eV": 5.95, "least_unscreened_plasma_energy_over_polarisations_eV": 4.93, "polarisation_of_plasmon_and_onset": "across c", "lowest_plasmon_eV": 9.31, "interband_onset_eV": null, "reflectance_percent": {"450 nm": 65, "550 nm": 64, "633 nm": 62, "650 nm": 63}, "permittivity_at_633_nm": {"ε1": -4.4, "ε2": 28}, "interband_ε2": {"0.5 eV": 91, "0.75 eV": 79, "1 eV": 64, "1.25 eV": 41, "1.5 eV": 34, "2 eV": 29, "3 eV": 20, "5 eV": 7.2}, "plasmonic_quality_−ε1/ε2_at_633_nm": 0.16, "colour_CIELAB": {"L*": 84, "a*": 0, "b*": -1, "C*": 1}, "sunlight_absorbed_by_an_opaque_piece_percent": 30, "daylight_through_a_10_nm_film_percent": 14, "width_of_hyperbolic_range_eV": 0.0, "absorption_of_a_small_sphere_in_water_um2_per_um3": {"400 to 700 nm": 10, "700 to 1350 nm": 3.2}, "mean_interband_ε2_from_800_to_2500_nm": 60}, "structure": {"cell": {"a": 2.658, "c": 7.257}, "sites": [["Mo", "1a", 0, 0, 0], ["Ni", "2h", 0.5, 0.5, 0.2449], ["Pd", "1b", 0, 0, 0.5]], "relaxed_in": "r²SCAN", "starting_structure": "a calculated one from the Alexandria database"}, "ground_state": {"method": "r²SCAN", "program": "dft", "energy_above_hull_meV_per_atom": 85, "magnetic_order": "none"}, "notes_on_the_results": {"notes": ["The free electrons' plasma energy is 5.95 eV (6.4 across c and 4.9 along c). The plasmon is given for light polarised across c, where the crystal conducts best. With the transitions between bands, the lowest plasmon lies at 9.31 eV, where that polarisation's ε₁ rises through zero and ε₂, with the free electrons' part, is 1.9.", "For light polarised across c, the ε₂ of the transitions between bands is already over 1 at 0.3 eV, the lowest energy that is looked at, so no onset is given. A clear window, in which it stays under 1 just above the plasmon, is looked for only where the plasmon lies under 5 eV.", "At 633 nm, by axis, ε is −6.9 + 26i across c and 0.46 + 33i along c.", "The absorption of a small sphere of it in water has no strong, clear peak between 0.5 and 5 eV, but rises to 67 μm² per μm³ by 5 eV. The sphere's plasmon needs ε₁ near −3.5 and a small ε₂.", "From 1.84 eV to 1.98 eV, ε₁ is negative for one polarisation and positive for another. But to count as hyperbolic it has to be larger in size than ε₂ in both, and no such range is 0.05 eV wide. Within that stretch it comes nearest at 1.92 eV, where ε is −7.9 + 25i across c and 0.81 + 32i along c."]}, "run_times": {"this_property": ["r²SCAN single point with independent-particle optics (4 atoms, 1,152 k-points, 73 bands, k·p interpolation between the k-points): 1.8 min on 4 vCPUs (Intel Xeon)."]}}